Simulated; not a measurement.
{"formula": "SrHfO3", "space_group": "I4/mcm", "property": "point defect", "of": {"defect": "N on O's site", "site": ["O", "4a", 0, 0, 0.25]}, "method": {"name": "r²SCAN supercell at one k-point, searched from several starting structures in PBEsol, relaxed in VASP, given its energies by single points in our DFT code, corrected for its size, and set against HSE06's band edges", "program": "VASP 6.6.1 for the supercells' structures, with our DFT code for their energies, our DFT code for the band edges and the permittivity, and pydefect 0.10.1 for the correction", "known_error": "Twenty-four acceptors' levels were 0.26 eV from measured ones on average, and mostly too deep; formation energies were 0.5 eV off for Schottky and Frenkel pairs, nearly all in halides, and a like calculation of neutral oxygen vacancies was 0.8 eV off. All those tests but the oxygen vacancies' had VASP's energies for the supercells, and not our DFT code's. The cells weren't relaxed again in our DFT code, which would usually change the energies only slightly. A capture's relaxation and emission peak are more sensitive to that."}, "notes": ["The remaining notes are on the crystal's structure and ground state.", "A real form can lie above another if it is made at high pressure or temperature. DFT can also misrank two forms, as r²SCAN puts rutile above anatase, and hcp Co above bcc.", "The gap in r²SCAN is typically 20 to 30% too narrow, by our tests.", "With spin–orbit coupling a gap in r²SCAN is usually too narrow, so it needn't be nearer the real one than the gap without."], "caution": "Some of these results are doubtful; see the notes after them.", "structure": {"cell": {"a": 5.742, "c": 8.295}, "sites": [["Sr", "4b", 0, 0.5, 0.25], ["Hf", "4c", 0, 0, 0], ["O", "4a", 0, 0, 0.25], ["O", "8h", 0.1958, 0.6958, 0]], "relaxed_in": "r²SCAN", "starting_structure": "a calculated one from the Materials Project"}, "values": {"host_band_gap_eV": 5.72, "stable_charges": null, "transition_levels": [{"charges": "+3/+2", "above_valence_band_eV": null, "below_conduction_band_eV": null}, {"charges": "+2/+1", "above_valence_band_eV": null, "below_conduction_band_eV": null}, {"charges": "+1/0", "above_valence_band_eV": null, "below_conduction_band_eV": null}, {"charges": "0/-1", "above_valence_band_eV": 2.01, "below_conduction_band_eV": 3.72}], "formation_energy_with_fermi_level_at_valence_band_top_eV": {"+3": null, "+2": null, "+1": null, "0": 1.9, "-1": 3.91}, "formation_energy_with_fermi_level_in_mid_gap_eV": 1.05, "growth_for_these_energies": {"favours_the_defect": "most", "chemical_potentials_from_elements_at_0_K_eV": {"N": -1.03, "O": -4.58}, "in_equilibrium_with": ["N₂ gas at 1000 K and 1 bar", "solid SrO from the Materials Project", "solid SrHf₄N₆ from Alexandria"]}, "unpaired_electrons": {"+3": null, "+2": null, "+1": 0, "0": 1, "-1": 0}, "capture_of_a_carrier": {"charge_before": 0, "captures": "electron", "zero_phonon_line_eV": 3.71, "relaxation_energy_eV": null, "mean_phonon_energy_meV": null, "huang_rhys_factor": null, "classical_barrier_to_nonradiative_capture_eV": null, "emission_peak_if_radiative_eV": null, "emission_width_at_300_K_eV": null}}, "ground_state": {"method": "r²SCAN", "program": "our DFT code", "energy_above_hull_meV_per_atom": 7, "magnetic_order": "none"}, "notes_on_the_results": {"notes": ["The perfect crystal gains by a distortion that a defect or a carrier set off in another calculation, so it is probably unstable at 0 K, and these numbers are for the undistorted form.", "Charges from +3 to −1 were calculated, in a supercell of 60 atoms whose images lie 10.0 Å apart. There, at one mean-value k-point, away from Γ, VASP relaxed 17 defect structures with PBEsol, and then, with r²SCAN, the best at each charge that the defect held. A relaxation stops, often at its first step in the second functional, once it is predicted to gain under 4 meV more in the first or 8 meV in the second, and that gain is counted. One that runs out of steps may have up to 50 meV left. The size correction (after Kumagai and Oba) uses a static permittivity of 26 to 38 by axis. Of two sites it is on the one that is lowest at a charge of −1, by 0.20 eV in PBEsol. Its other charges were started only there, and on another site its levels may differ.", "Aligned by the mean electrostatic potential, HSE06's valence-band top lies 0.71 eV below r²SCAN's, and its conduction-band bottom 0.36 eV above r²SCAN's, whose gap is 4.66 eV with the supercell's settings. These values leave out spin–orbit coupling, which narrows the ground state's gap by 0.12 eV. Unless it is said below, a deep level stays put while those edges move, so its depth changes by that edge's shift.", "The formation energies and levels are from single points in our DFT code with r²SCAN, at the same k-point, on the structures that VASP relaxed: the perfect cell's and the defect's at charges of +3, +2, +1, 0 and −1. The elements' energies are our DFT code's too, as the chemical potentials are. The structures, the spins, the orbitals that decide which states count and the relaxation that follows a capture are VASP's. So are r²SCAN's own gap and band edges above.", "At a charge of −1, it has 2 Hf at 2.04 Å and 1 Sr at 2.66 Å, where O had 2 Hf at 2.07 Å. At a charge of 0, with one unpaired electron and 70% of the atoms' spin on one N, it has 2 Hf at 2.15 Å and 2 Sr at 2.75 Å, where O had 2 Hf at 2.07 Å and 2 Sr at 2.87 Å. At a charge of +2, with one unpaired electron and 60% of the atoms' spin on one N, it has 1 O at 1.39 Å and 1 Hf at 2.22 Å, where O had 2 Hf at 2.07 Å (of which 1 Hf is now 2.28 Å away), and one O atom has moved 1.5 Å towards the defect's site. At a charge of +3, with two unpaired electrons and 84% of the atoms' spin on one N and one O, it has 1 O at 1.28 Å, where O had 2 Hf at 2.07 Å (of which 2 Hf are now 2.36 Å away), and one O atom has moved 1.6 Å towards the defect's site.", "At a charge of 0 the defect can capture an electron from the conduction-band bottom, which frees 3.71 eV. The energy that the atoms then give to phonons is too sensitive to the small forces that were left on the initial structure, so it isn't given, and nor is what follows from it. Any error in HSE06's gap passes into these energies.", "The closed shell at a charge of +1 came out unstable beside a stable open one, from whose structure it wasn't started. So a lower form or spin of it may have been missed, and its energy and levels aren't settled.", "These numbers aren't settled, and are only for information. With the Fermi level at the valence-band top, the formation energy came out at 0.70 eV at a charge of +1.", "N₂ and O₂ are taken as no richer than at 1000 K and 1 bar, and all else is at 0 K. With the Fermi level near enough to the valence-band top, or less than 1.81 eV below the conduction-band bottom, its energy is below zero, so it would form until it had pushed the Fermi level back.", "Its structure at a charge of +1 isn't described here, and may differ by bonds that are broken or made. No charge more positive than +3 was calculated, though it may reach one, so a level may be missing, and the formation energy too high. Each charge's spin was chosen in PBEsol, at a k-point that splits degenerate levels, so a higher one may be the true one. Only the nearest neighbours are listed, so longer bonds may be left out. HSE06 often makes so wide a gap too narrow, by a few tenths of an eV or, in the widest, by over 2 eV, so levels may lie further from one edge or both than is given, and one just inside the true gap may be missed. The edges' error also passes into the formation energies of charged states, and of those with a shallow or localised carrier.", "With two or more holes, this defect may have a lower structure than the search found, since the atoms around it can then bond or move in more ways than were tried. So the values that this is likeliest to change aren't given, and the others are for the structures that were found.", "The remaining notes are on the crystal's structure and ground state.", "The crystal lies 7 meV per atom above another structure of this formula, one from the Materials Project in space group Pnma."]}, "run_times": {"this_property": ["Our DFT code, HSE06 single point with band energies (10 atoms, 75 k-points, bands at 2 k-points): 29 s on 16 vCPUs (AMD EPYC).", "Our DFT code, r²SCAN single point with band energies (10 atoms, 5×5×5 k-mesh, bands at 4 k-points): 9 s on 4 vCPUs (AMD EPYC).", "Our DFT code, r²SCAN DFPT Γ-point phonons, permittivity and Born charges with their ground state (10 atoms, 75 k-points, further k-points of its own for the field's response): 50 s on 4 vCPUs (Intel Xeon 6975P-C).", "pydefect, finite-size charge corrections, 20 runs: 2 to 4 s each on 4 vCPUs, summing to 50 s.", "Our DFT code, r²SCAN single point, 6 runs (60 atoms, 1 k-point): from 19 s to 2.0 min (spin-polarised) on 4 vCPUs (Intel Xeon), summing to 8.3 min.", "Its runs, timed or not, include those on the perfect crystal, and any on an element, but not those behind its hull of competing phases."]}}